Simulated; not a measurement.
{"formula": "ZrMnRuRh", "space_group": "F-43m", "property": "orbital make-up of the electronic states", "method": {"name": "r²SCAN, with Löwdin's projections of the states", "program": "our DFT code", "known_error": "In our tests on 61 crystals, our DFT code and VASP agreed within 0.05 eV on a centre and 1 point on a share nine times in ten, but another choice of orbitals often changes a share by 10 to 60% of itself, and typically moves a centre by 0.1 eV, or by 0.3 for an early metal's d and 0.7 for a metal's p."}, "notes": ["Our DFT code projects the states on free atoms' orbitals, made orthogonal by Löwdin's method, and our own script averages over energy, so counts and shares are approximate.", "A shell's centre is the mean energy of the middle 80% of its filled states, over all its element's atoms, and its marks are the means around their 10% and 90% points. Its count includes its share of the bonds, so a formally empty shell has one too.", "Energies are from the Fermi level, and states are counted down to −12 eV, or −17 for Zr 4d. A shell may have gaps between its marks, so its centre is a mean and needn't be a level. Weight in a distant band can pull a mark far out, and the centre too.", "Densities of states are of both spins, and are converged to about 5%, except beside narrow peaks and in dips. Those at the Fermi level are averaged over about 0.1 eV, so beside a steep edge they take in its tail.", "The rest of the states lies in shells that aren't named, such as most elements' outer s, or in no orbital, as between the atoms. Most metals' empty p shells aren't projected on, so their neighbours' counts and shares take in part of that weight.", "The remaining notes are on the crystal's structure and ground state.", "r²SCAN can give a metal moments that are too large, or that the real one lacks, and can choose the wrong order."], "values": {"filled_shells": {"Zr 4d": {"electrons_per_atom": 2.9, "centre_eV": -2.84, "lower_mark_eV": -4.6, "upper_mark_eV": -0.8}, "Mn 3d": {"electrons_per_atom": 5.5, "centre_eV": -2.76, "lower_mark_eV": -4.2, "upper_mark_eV": -0.9}, "Ru 4d": {"electrons_per_atom": 7.6, "centre_eV": -2.08, "lower_mark_eV": -4.1, "upper_mark_eV": -0.6}, "Rh 4d": {"electrons_per_atom": 8.4, "centre_eV": -2.82, "lower_mark_eV": -4.3, "upper_mark_eV": -1.1}}, "states_at_the_fermi_level_per_eV_per_atom": 0.77, "mean_states_per_eV_per_atom_in_ranges_from_the_fermi_level": {"−1.5 to 0 eV": 1.12, "−0.3 to 0 eV": 0.51, "0 to 0.3 eV": 0.54, "0 to 1.5 eV": 0.47}, "shares_at_the_fermi_level_percent": {"Ru 4d": 29, "Zr 4d": 17, "Rh 4d": 16, "Mn 3d": 12, "the rest": 25}, "states_at_the_fermi_level_per_eV_per_atom_of_its_element": {"Zr 4d": 0.52, "Mn 3d": 0.37, "Ru 4d": 0.9, "Rh 4d": 0.5}}, "structure": {"cell": {"a": 6.307}, "sites": [["Zr", "4a", 0, 0, 0], ["Mn", "4b", 0.5, 0.5, 0.5], ["Ru", "4c", 0.25, 0.25, 0.25], ["Rh", "4d", 0.75, 0.75, 0.75]], "relaxed_in": "r²SCAN", "starting_structure": "a calculated one from the Alexandria database"}, "ground_state": {"method": "r²SCAN", "program": "our DFT code", "energy_above_hull_meV_per_atom": 30, "magnetic_order": "ferromagnetic"}, "notes_on_the_results": {"notes": ["Within 1.5 eV of the Fermi level the density of states, per eV and atom and averaged over about 0.1 eV, is highest (2.36) at the lower end of that range. Within 1.5 eV of the Fermi level it is lowest (0.12) at +0.65 eV."]}, "run_times": {"this_property": ["Our DFT code, r²SCAN single point with density of states (4 atoms, 10×10×10 k-mesh, 18×18×18 k-mesh for the density of states, spin-polarised): 56 s on 4 vCPUs (AMD EPYC)."]}}